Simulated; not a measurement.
{"formula": "Hf3Rh2Si3", "space_group": "Cmcm", "property": "optical response and colour of a metal", "method": {"name": "r²SCAN", "program": "dft", "known_error": "In our tests on 21 metals, its reflectance near 633 nm missed the measured one by 4 percentage points in the median, but by 19 to 28 in copper, TiN and AuAl₂, and in an earlier test by 38 in VN."}, "notes": ["The spectrum is that of independent particles, without local fields or spin–orbit coupling. The free electrons' damping isn't calculated, but taken as 0.1 eV. The transitions between bands are smeared by 0.1 eV, and their lifetimes, which would smooth peaks and dips, are left out.", "A reflectance is a flat surface's at normal incidence, and the colour is that of its mirror reflection in daylight. They and ε are means over polarisations. The film is free-standing and has that mean ε, and the sunlight is AM1.5G. The sphere is far smaller than the wavelength, and a value for a range is a mean over photon energy.", "The lowest plasmon is taken as the first energy at which ε₁ rises through zero with an ε₂ under 2, or under 5 if that zero is sharp. The strongest peak of energy loss can lie far higher. Over 8 eV ε₁ often grazes zero, so the plasmon can be many eV wide, and another zero could have counted. Its energy hasn't been tested against measurement."], "values": {"unscreened_plasma_energy_of_free_electrons_eV": 3.19, "least_unscreened_plasma_energy_over_polarisations_eV": 3.08, "polarisation_of_plasmon_and_onset": "none, as they are those of the mean ε", "lowest_plasmon_eV": 19.8, "interband_onset_eV": null, "reflectance_percent": {"450 nm": 47, "550 nm": 46, "633 nm": 49, "650 nm": 49}, "permittivity_at_633_nm": {"ε1": 4.8, "ε2": 19}, "interband_ε2": {"0.5 eV": 48, "0.75 eV": 27, "1 eV": 18, "1.25 eV": 20, "1.5 eV": 20, "2 eV": 18, "3 eV": 14, "5 eV": 10}, "colour_CIELAB": {"L*": 74, "a*": 3, "b*": 1, "C*": 3}, "sunlight_absorbed_by_an_opaque_piece_percent": 49, "daylight_through_a_10_nm_film_percent": 27, "width_of_hyperbolic_range_eV": 0.0, "absorption_of_a_small_sphere_in_water_um2_per_um3": {"400 to 700 nm": 13, "700 to 1350 nm": 5.6}, "mean_interband_ε2_from_800_to_2500_nm": 24}, "structure": {"cell": {"a": 3.89, "b": 10.271, "c": 12.905}, "sites": [["Hf", "4c", 0, 0.1386, 0.25], ["Hf", "8f", 0, 0.4295, 0.1188], ["Rh", "8f", 0, 0.2783, 0.583], ["Si", "4c", 0, 0.842, 0.25], ["Si", "8f", 0, 0.1022, 0.042]], "relaxed_in": "r²SCAN", "starting_structure": "a guess, made by putting other elements into another crystal's structure, and relaxing or resizing it with learned potentials"}, "ground_state": {"method": "r²SCAN", "program": "dft", "energy_above_hull_meV_per_atom": 14, "magnetic_order": "none"}, "notes_on_the_results": {"notes": ["The free electrons' plasma energy is 3.19 eV (3.3 along a, 3.2 along b and 3.1 along c). The mean ε₁ first rises through zero at 0.96 eV, but with an ε₂ of 19 that is too damped to count as a plasmon. The lowest zero that is sharp, or has little loss, is the plasmon at 19.80 eV.", "The mean ε₂ of the transitions between bands is already over 1 at 0.3 eV, the lowest energy that is looked at, so no onset is given. A clear window, in which it stays under 1 just above the plasmon, is looked for only where the plasmon lies under 5 eV.", "At 633 nm, depending on the polarisation, it reflects 52% along a, 47% along b and 48% along c, a contrast of 5 points.", "The absorption of a small sphere of it in water has no strong, clear peak between 0.5 and 5 eV, but rises to 43 μm² per μm³ by 5 eV. The sphere's plasmon needs ε₁ near −3.5 and a small ε₂.", "From 5.38 eV to 5.70 eV, ε₁ is negative for one polarisation and positive for another, and that is the widest of several such stretches. But to count as hyperbolic it has to be larger in size than ε₂ in both, and no such range is 0.05 eV wide. Within that stretch it comes nearest at 5.56 eV, where ε is 1.0 + 10i along a, 1.6 + 8.5i along b and −0.52 + 9.2i along c."]}, "run_times": {"this_property": ["r²SCAN single point with independent-particle optics (16 atoms, 288 k-points, 144-point k-mesh for the optics, 254 bands, k·p interpolation between the k-points): 97 s on 16 vCPUs (Intel Xeon)."]}}